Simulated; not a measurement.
{"formula": "Na4Mn3TaS8", "space_group": "R-3m", "property": "band gap", "method": {"name": "HSE06, without phonons or spin–orbit coupling", "program": "dft", "known_error": "In our tests HSE06 left no gap in two magnets that are measured to have one of about 1 eV or more."}, "notes": ["The calculation keeps the crystal's symmetry, so it could miss a gap that needs orbitals or charges to order, or atoms to pair.", "The remaining notes are on the crystal's structure and ground state.", "Without a U, r²SCAN can turn an insulating sulfide or selenide with moments into a metal, as r²SCAN did GaV₄S₈ in our tests, though most such metals had no gap in HSE06 either.", "r²SCAN can give a metal moments that are too large, or that the real one lacks, and can choose the wrong order."], "caution": "The crystal's structure or ground state is in some doubt; see the notes after the results.", "values": {"band_gap_eV": 0.0}, "structure": {"cell": {"a": 7.385, "c": 19.463}, "sites": [["Na", "3a", 0, 0, 0], ["Na", "9e", 0.5, 0, 0], ["Mn", "9d", 0.5, 0, 0.5], ["Ta", "3b", 0, 0, 0.5], ["S", "6c", 0, 0, 0.2317], ["S", "18h", 0.1596, 0.8404, 0.5716]], "relaxed_in": "r²SCAN", "starting_structure": "a calculated one from the Alexandria database"}, "ground_state": {"method": "r²SCAN", "program": "dft", "energy_above_hull_meV_per_atom": 29, "band_gap_eV": 0.0, "band_gap_with_spin_orbit_eV": 0.0, "magnetic_order": "ferrimagnetic", "kind_of_order_is_decided_in_this_method": false}, "notes_on_the_results": {"notes": ["It isn't counted as a half-metal in HSE06: the minority spin has a gap of 1.00 eV, but the Fermi level lies at or beyond its lower edge.", "The remaining notes are on the crystal's structure and ground state.", "The magnetic order is undecided, since the lowest states are too close to rank with confidence."]}, "run_times": {"this_property": ["HSE06 single point with band energies (16 atoms, 4×4×4 k-mesh, bands at 7 k-points, spin-polarised): 2.9 min on 16 vCPUs (Intel Xeon).", "HSE06 single point with band energies (16 atoms, 4×4×4 k-mesh, bands at 7 k-points, spin-polarised): 1.7 min on 32 vCPUs (Intel Xeon).", "PBEsol+U single point, 2 runs (16 atoms, 2×2×2 k-mesh, spin-polarised): 10 to 18 s each on 4 vCPUs (Intel Xeon).", "PBEsol+U search for the lowest filling of the orbitals (16 atoms, 2×2×2 k-mesh, spin-polarised, light settings): 23 s on 4 vCPUs (Intel Xeon).", "Together these used 1.7 vCPU-hours."]}}